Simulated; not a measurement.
{"formula": "Sr2ScMoO6", "space_group": "C2/m", "property": "band gap", "method": {"name": "HSE06, without phonons or spin–orbit coupling", "program": "dft", "known_error": "In our one test on a magnet of a 4d or 5d metal HSE06's gap was about 2 eV wider than the measured one, and in 44 magnetic insulators of 3d metals it missed by 0.7 eV on average."}, "notes": ["Those differ slightly, which adds to the error of any difference between the runs, and can by itself fail a check.", "Whether the gap is direct is judged in the zone of the magnetic cell, which is twice as large as the crystal's primitive cell and folds its bands.", "An atomic sphere holds only a third to three quarters of a 4d or 5d ion's spin.", "The remaining notes are on the crystal's structure and ground state.", "The gap in r²SCAN+U may be too narrow, but a U on Mo or W can also open a gap in a crystal that is really a metal.", "r²SCAN+U can choose the wrong magnetic order, or give one to a crystal that really has none.", "A U can give moments to a compound with one d electron that really has none, as it does the metal SrVO₃, and VO₂, whose ions really pair."], "caution": "Some of these results are doubtful; see the notes after them.", "structure": {"cell": {"a": 9.751, "b": 5.711, "c": 5.735, "beta": 126.01}, "sites": [["Sr", "4i", 0.2494, 0, 0.7417], ["Sc", "2a", 0, 0, 0], ["Mo", "2d", 0, 0.5, 0.5], ["O", "4i", 0.263, 0, 0.2002], ["O", "8j", 0.0342, 0.2542, 0.289]], "relaxed_in": "r²SCAN+U (U = 2.7 eV on Mo)", "starting_structure": "a calculated one from the Alexandria database"}, "values": {"band_gap_eV": 1.3, "gap_type": "indirect, but nearly direct", "least_direct_gap_eV": 1.32, "sizes_of_the_largest_moments_within_atomic_spheres_μB": {"Mo": 0.49}}, "ground_state": {"method": "r²SCAN+U", "program": "dft", "energy_above_hull_meV_per_atom": 0, "band_gap_eV": 0.92, "magnetic_order": "antiferromagnetic"}, "notes_on_the_results": {"notes": ["HSE06 can hold up moments and open a false gap in a compound of a 4d or 5d metal that is really a metal, as many ruthenates and molybdates are.", "The remaining notes are on the crystal's structure and ground state.", "In its magnetic order, a distortion strains the crystal by up to 0.3% and shifts atoms by up to 0.06 Å, which is averaged out in the structure that is given."]}, "run_times": {"this_property": ["HSE06 single point with band energies (20 atoms, 36 k-points, bands at 9 k-points, spin-polarised): 78 s on 16 vCPUs (AMD EPYC).", "PBEsol+U single point, 2 runs (20 atoms, 12 k-points, spin-polarised): 10 to 11 s each on 4 vCPUs (AMD EPYC).", "PBEsol+U search for the lowest filling of the orbitals (20 atoms, 12 k-points, spin-polarised, light settings): 42 s on 4 vCPUs (AMD EPYC).", "HSE06 single point with band energies (20 atoms, 36 k-points, bands at 9 k-points, spin-polarised): 7.0 min on 16 vCPUs (AMD EPYC).", "Together these used 2.3 vCPU-hours."]}}